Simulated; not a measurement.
{"formula": "Cu2Au2Ge", "space_group": "C2/m", "property": "plasma frequency and Fermi velocity", "method": {"name": "r²SCAN", "program": "The DFT code and BoltzTraP2 26.3.1", "known_error": "In our tests on 28 metals, its plasma frequencies missed the measured ones by 13% in the median and were mostly too high, most of all in the magnets Fe and FeSn, at 1.7 and 2.6 times the measured."}, "notes": ["BoltzTraP2 interpolated the bands from 728 irreducible k-points. The sums over the Fermi surface are at 300 K, without spin–orbit coupling. The plasma frequency is Drude's, unscreened. All electrons are taken to have one mean free path λ, which isn't calculated. Correlations that make electrons heavier are left out."], "values": {"plasma_frequency_eV": 6.69, "rms_fermi_velocity_1e5_m_per_s": 10.1, "resistivity_times_mean_free_path_1e-16_ohm_m2": 12.2, "lowest_plasma_frequency_eV": 5.36, "highest_plasma_frequency_eV": 7.47, "resistivity_times_mean_free_path_along_best_axis_1e-16_ohm_m2": 10.3, "resistivity_times_mean_free_path_along_worst_axis_1e-16_ohm_m2": 16.7}, "structure": {"cell": {"a": 7.389, "b": 4.644, "c": 4.753, "beta": 111.9}, "sites": [["Cu", "4i", 0.1877, 0, 0.5657], ["Au", "4i", 0.3904, 0, 0.1933], ["Ge", "2a", 0, 0, 0]], "relaxed_in": "r²SCAN", "starting_structure": "a calculated one from the Alexandria database"}, "ground_state": {"method": "r²SCAN", "program": "dft", "energy_above_hull_meV_per_atom": 134, "magnetic_order": "none"}, "notes_on_the_results": {"notes": ["The plasma frequency is 7.47 eV along b, 7.07 at 2° from the normal to the bc plane and 5.36 at 2° from c, with a root mean square of 6.69. On their own k-mesh, these sums have 0.25 states per eV and atom at the Fermi level.", "The resistivity times λ is 10.3 × 10⁻¹⁶ Ω m² along b, 11.2 at 4° from the normal to the bc plane and 16.7 at 4° from c, with a harmonic mean of 12.2."]}, "run_times": {"this_property": ["r²SCAN single point with band energies, 2 runs (5 atoms, 576 k-points): 23 s (bands at 320 k-points) and 24 s (bands at 300 k-points) on 4 vCPUs (AMD EPYC).", "r²SCAN single point with band energies (5 atoms, 576 k-points, bands at 728 k-points): 11 s on 16 vCPUs (AMD EPYC).", "BoltzTraP2, band interpolation and Boltzmann transport, 2 runs (5 atoms, 3 bands): 7 s (300 irreducible k-points) and 14 s (728 irreducible k-points) on 4 vCPUs (AMD EPYC).", "Together these used 7.5 vCPU-minutes."]}}